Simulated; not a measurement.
{"formula": "Co2N", "space_group": "Pnnm", "property": "Bader charges", "method": {"name": "r²SCAN, with Bader's analysis of the density", "program": "our DFT code", "known_error": "In our tests on over 100 crystals, our DFT code's and VASP's mean charges of an element differed by 0.01 e in the median, and by about 0.3 e at most, in perchlorates, where our DFT code's match a calculation with all the electrons."}, "notes": ["A Bader charge is not an oxidation state: in a salt it's usually smaller, and in an alloy it also counts how the atoms share the space.", "Our own script averages the atoms' charges, and gives any maximum of the density on a bond between two like atoms of a non-metal or metalloid to those atoms.", "Electrons between the atoms, as in an electride, count as an atom's unless the density has a maximum there.", "The remaining notes are on the crystal's structure and ground state.", "r²SCAN can give a metal moments that are too large, or that the real one lacks, and can choose the wrong order.", "r²SCAN puts the magnetic metals Cr, Fe and Co too low in energy beside many of their compounds, so this crystal's energy above the hull may be too high."], "caution": "The crystal's structure or ground state is in some doubt; see the notes after the results.", "values": {"mean_charges_e": {"Co": 0.63, "N": -1.26}, "mean_basin_volumes_Å3": {"Co": 9.8, "N": 8.0}}, "structure": {"cell": {"a": 4.297, "b": 4.576, "c": 2.796}, "sites": [["Co", "4g", 0.2603, 0.3274, 0], ["N", "2a", 0, 0, 0]], "relaxed_in": "r²SCAN", "starting_structure": "a measured one from the Crystallography Open Database"}, "ground_state": {"method": "r²SCAN", "program": "our DFT code", "energy_above_hull_meV_per_atom": 197, "magnetic_order": "antiferromagnetic"}, "notes_on_the_results": {"notes": ["The remaining notes are on the crystal's structure and ground state.", "In its magnetic order, a distortion shifts atoms by up to 0.01 Å, which is averaged out in the structure that is given."]}, "run_times": {"this_property": ["Our DFT code, r²SCAN single point with Bader charges (12 atoms, 864 k-points, spin-polarised): 72 s on 16 vCPUs (Intel Xeon)."]}}